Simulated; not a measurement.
{"formula": "La2WO6", "space_group": "C2/c", "property": "band gap under pressure", "method": {"name": "r²SCAN, from cells of slightly less and more volume with the shape and atoms relaxed, at 0 K", "program": "dft", "known_error": "In our tests of r²SCAN on nine mostly stiff crystals without moments, the gap's dE/d ln V was on average 1.0 eV from the measured one and its dE/dP 7 meV per GPa, though a soft crystal's error per GPa can be many times that."}, "notes": ["The slopes leave out spin–orbit coupling, which can change them.", "The remaining notes are on the crystal's structure and ground state.", "In a wide-gap oxide of Ti, V, Nb, Ta, Mo or W, the gap in r²SCAN is typically 0 to 15% below the measured edge of absorption, by our tests."], "structure": {"cell": {"a": 16.93, "b": 11.622, "c": 5.643, "beta": 107.56}, "sites": [["La", "4e", 0, 0.1116, 0.25], ["La", "4e", 0, 0.6307, 0.25], ["La", "8f", 0.1751, 0.1153, 0.888], ["W", "8f", 0.152, 0.3527, 0.4398], ["O", "8f", 0.0782, 0.2421, 0.5826], ["O", "8f", 0.0817, 0.462, 0.481], ["O", "8f", 0.0931, 0.0134, 0.0773], ["O", "8f", 0.106, 0.2792, 0.143], ["O", "8f", 0.2279, 0.4437, 0.3622], ["O", "8f", 0.2288, 0.2973, 0.7225]], "relaxed_in": "r²SCAN", "starting_structure": "a calculated one from the Materials Project"}, "values": {"gap_slope_with_pressure_meV_per_GPa": -18.4, "gap_slope_with_log_volume_eV": 1.94, "least_direct_gap_slope_with_log_volume_eV": 1.49, "hydrostatic_bulk_modulus_GPa": 106}, "ground_state": {"method": "r²SCAN", "program": "dft", "energy_above_hull_meV_per_atom": 0, "band_gap_eV": 3.4, "band_gap_with_spin_orbit_eV": 3.37, "magnetic_order": "none"}, "notes_on_the_results": {"notes": ["With 2% less and more volume (steps of 0.02 in ln V), and the shape and atoms relaxed, the pressure changes by +2.22 and −2.01 GPa, which is a bulk modulus of 106 GPa. Each 1% of volume changes a by 0.39%, b by 0.36% and c by 0.30%, and the angles too.", "The r²SCAN gap changes by −38 meV when squeezed and by +39 meV when stretched, so dE/d ln V is 1.94 eV and dE/dP is −18.4 meV per GPa.", "The least direct gap changes by −30 meV when squeezed and by +30 meV when stretched, so its dE/d ln V is 1.49 eV and its dE/dP is −14.1 meV per GPa."]}, "run_times": {"this_property": ["r²SCAN relaxation in a fixed cell, 7 runs (36 atoms, 75 k-points): from 18 s (3 steps) to 2.1 min (6 steps) on 16 vCPUs, summing to 7.4 min.", "r²SCAN single point with band energies, 3 runs (36 atoms, 24 k-points, bands at 42 k-points): 13 to 17 s each on 16 vCPUs (AMD EPYC), summing to 44 s.", "Together these used 2.2 vCPU-hours."]}}